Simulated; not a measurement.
{"formula": "C10H9N3O4", "space_group": "P-1", "property": "refractive index and optical absorption", "method": {"name": "r²SCAN+rVV10 by independent particles, moved to HSE06's gap, without excitons, local fields, phonons or spin–orbit coupling", "program": "dft", "known_error": "In our tests on three crystals of molecules or rare-gas atoms the refractive index was 6 to 9% too high, partly because their relaxed cells are denser than the measured ones."}, "notes": ["Local fields, which are strong in a molecule or a molecular ion, would lower the index most along its bonds, and can halve the birefringence, though they hardly changed a carbonate's.", "The onsets rest on HSE06's gap, which is too narrow in such crystals, and leave out excitons, which lower a real edge and so take back much of that error, or reverse it. In our two tests, that gap lay 0.3 and 0.4 eV above the measured edge of absorption.", "Coordinates of k are in the reciprocal axes of the conventional cell.", "The remaining notes are on the crystal's structure and ground state.", "In a crystal of molecules, the gap in r²SCAN+rVV10 was typically 35 to 45% narrower than by G₀W₀ in our tests."], "structure": {"cell": {"a": 5.871, "b": 7.123, "c": 11.787, "alpha": 103.31, "beta": 101.07, "gamma": 91.06}, "sites": [["C", "2i", 0.0822, 0.338, 0.0921], ["C", "2i", 0.1578, 0.8536, 0.0585], ["C", "2i", 0.1861, 0.3043, 0.9962], ["C", "2i", 0.2742, 0.827, 0.4867], ["C", "2i", 0.2845, 0.3182, 0.4842], ["C", "2i", 0.3018, 0.9129, 0.7093], ["C", "2i", 0.3651, 0.7492, 0.3875], ["C", "2i", 0.3789, 0.241, 0.3862], ["C", "2i", 0.4005, 0.831, 0.6004], ["C", "2i", 0.4159, 0.3232, 0.5964], ["H", "2i", 0.07, 0.119, 0.8184], ["H", "2i", 0.1388, 0.4256, 0.1808], ["H", "2i", 0.1051, 0.8857, 0.4751], ["H", "2i", 0.1141, 0.3746, 0.4743], ["H", "2i", 0.2433, 0.7861, 0.8893], ["H", "2i", 0.2687, 0.7447, 0.2989], ["H", "2i", 0.3066, 0.949, 0.1098], ["H", "2i", 0.2816, 0.2345, 0.2974], ["H", "2i", 0.3524, 0.3554, 0.9859], ["O", "2i", 0.1281, 0.013, 0.6961], ["O", "2i", 0.1329, 0.4801, 0.6857], ["O", "2i", 0.4015, 0.8757, 0.8056], ["O", "2i", 0.4375, 0.4085, 0.7995], ["N", "2i", 0.0328, 0.1862, 0.9034], ["N", "2i", 0.1319, 0.7615, 0.9443], ["N", "2i", 0.3222, 0.4092, 0.7008]], "relaxed_in": "r²SCAN+rVV10", "starting_structure": "a measured one from the Crystallography Open Database"}, "values": {"refractive_index_at_long_wavelengths": 1.81, "electronic_permittivity": 3.28, "refractive_index_at_589_nm": 1.87, "refractive_index_at_589_nm_by_polarisation": {"at 21° from b": 1.59, "at 38° from a": 1.93, "at 31° from c": 2.07}, "birefringence_at_long_wavelengths": 0.408, "birefringence_at_589_nm": 0.485, "abbe_number": 16, "onset_of_direct_absorption_at_1_per_μm_eV": 3.44, "onset_above_band_gap_eV": 0.09, "onset_of_direct_absorption_at_10_per_μm_eV": 3.53, "direct_absorption_at_589_nm_per_μm": 0, "efficiency_of_an_ideal_solar_cell_0.5_μm_thick_by_direct_absorption_percent": 1.6}, "ground_state": {"method": "r²SCAN+rVV10", "program": "dft", "energy_above_hull_meV_per_atom": 316, "magnetic_order": "none"}, "notes_on_the_results": {"notes": ["Every transition is moved up by 0.93 eV, which makes the least direct gap 3.35 eV, as in HSE06. That is also its band gap, to within 0.02 eV.", "The transition across r²SCAN+rVV10's least direct gap, at the zone-boundary point k = (0.5, −0.5, 0), is forbidden or nearly so: its Kane energy 2|p|²/m is under 0.01 eV. The first transition at that point whose mean Kane energy is 1 eV or more lies 0.89 eV higher.", "Some polarisation reaches 1 per μm at 3.41 eV, and at 3.63 eV all of them do, a spread of 0.22 eV. The first polarisation lies at 33° from a and the last at 41° from b, 84° apart.", "Up to 10 eV, the mean ε₂, smoothed by 0.1 eV, has peaks of 2.7 at 4.3 eV, 2.3 at 5.6 eV, 5.1 at 6.5 eV and 2.4 at 8.4 eV.", "The remaining notes are on the crystal's structure and ground state.", "Its volume ends 8% smaller than in the measured structure from which it began. The calculation leaves out thermal and zero-point expansion."]}, "run_times": {"this_property": ["HSE06 single point with band energies (52 atoms, 24 k-points, bands at 5 k-points): 28 s on 32 vCPUs (Intel Xeon).", "r²SCAN+rVV10 single point with independent-particle optics (52 atoms, 36 k-points, 207 bands, k·p interpolation between the k-points): 31 s on 16 vCPUs (AMD EPYC).", "r²SCAN+rVV10 single point with independent-particle optics (52 atoms, 36 k-points, 1 k-point for the optics, 66 empty bands): 23 s on 16 vCPUs (AMD EPYC).", "Together these used 29 vCPU-minutes."]}}